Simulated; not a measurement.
{"property": "segregation of a dopant, solute or vacancy to a planar fault", "host": "Pt", "host_structure": "fcc", "fault": "coherent twin boundary on (1 1 1)", "guest": "Ru on a site of Pt", "series": ["Guests on sites of Pt at the coherent twin boundary on (1 1 1) in fcc Pt"], "definition": "A segregation energy is that of the cell with the guest at a site, less that with it at the reference, 9.1 Å from the fault's middle. A negative one means that the fault binds the guest.", "method": "r²SCAN, with plane waves and PAW, in a fixed periodic cell of 192 sites, in which the faults lie 18 Å apart and the guest 9.7 Å from its images. The learned potential PET-MAD, which knows no charge, relaxed 15 starts, with the guest or its neighbours pushed off each site. r²SCAN relaxed every atom, from each ideal site, keeping each start's symmetry. The plane waves faded out smoothly about a cutoff of 570 eV, with Gaussian smearing of 0.2 eV, and energies are taken to zero width. It was relaxed on 4×4×1 k-points, and its energy is on 7×7×2. The DFT code's search for lower electronic states ran on each final structure, on the coarser mesh, and included magnetic ones. PBEsol and RPBE repeated the main sites as single points on r²SCAN's structures, at 360 and 360 eV. The structures were scaled by 0.994 for PBEsol and 1.013 for RPBE, which brings the pure host to that functional's own volume. There is no spin–orbit coupling, and no vibration or temperature. Neighbours are listed out to 3.40 Å, or to 1.22 times the nearest one's distance if that is more.", "known_errors": "No segregation energy has been checked directly. The changes that they imply in an intrinsic fault's energy missed their check against four measured alloys of Cu and Ag, with 5 to 10% of solute: all fell, as measured, but the median error was 75% (8 mJ/m²), and the three of Cu fell too far. Wider or longer cells, or denser k-meshes, moved the energies of ten substitutional solutes in nonmagnetic elemental metals by 0.005 eV (5%) on average, and at most by 0.02. Larger cells weren't tried in compounds. A search with three times the starts and no symmetry changed one of 13 cases drawn at random, none of them an interstitial, by over 0.01 eV. That was Ni in TiN, by 0.06, which can leave its site in several directions. A metal's expansion is an estimate, corrected by the finer mesh's stress and a guessed stiffness, and can differ by 0.05 Å from its relaxed structure's.", "doubts": ["Some of these results are doubtful; see the notes after them."], "segregation_energy_on_the_site_nearest_the_fault's_middle_eV": {"r2SCAN": -0.003, "PBEsol": -0.009, "RPBE": -0.007}, "agreement": "Every method is within 0.01 of zero.", "lowest_site_near_the_fault": {"height_ang": -4.57, "segregation_energy_eV": {"r2SCAN": -0.016, "PBEsol": -0.025, "RPBE": -0.022}}, "sites": [{"height_ang": 0.0, "segregation_energy_eV": {"r2SCAN": -0.003, "PBEsol": -0.009, "RPBE": -0.007}, "r2SCAN": {"without_the_guest": {"stacking": "hexagonal", "neighbours_ang": "6 Pt at 2.787, 6 Pt at 2.808", "bader_charge_e": -0.01}, "neighbours_ang": "6 Pt at 2.764, 6 Pt at 2.769", "move_off_the_site_ang": 0.0, "bader_charge_e": 0.59, "moment_muB": 1.63, "segregation_on_the_coarser_mesh_eV": 0.001}}, {"height_ang": -2.3, "segregation_energy_eV": {"r2SCAN": 0.003, "PBEsol": 0.006, "RPBE": 0.008}, "r2SCAN": {"without_the_guest": {"stacking": "cubic", "neighbours_ang": "9 Pt at 2.786, 3 Pt at 2.808", "bader_charge_e": 0.0}, "neighbours_ang": "3 Pt at 2.756, 6 Pt at 2.763, 3 Pt at 2.774", "move_off_the_site_ang": 0.01, "bader_charge_e": 0.61, "moment_muB": 1.68, "segregation_on_the_coarser_mesh_eV": 0.006}}, {"height_ang": -4.57, "segregation_energy_eV": {"r2SCAN": -0.016, "PBEsol": -0.025, "RPBE": -0.022}, "r2SCAN": {"without_the_guest": {"stacking": "cubic", "neighbours_ang": "12 Pt at 2.786", "bader_charge_e": 0.0}, "neighbours_ang": "3 Pt at 2.749, 3 Pt at 2.756, 6 Pt at 2.762", "move_off_the_site_ang": 0.01, "bader_charge_e": 0.6, "moment_muB": 1.57, "segregation_on_the_coarser_mesh_eV": -0.017}}, {"height_ang": -6.85, "segregation_energy_eV": {"r2SCAN": -0.01}, "r2SCAN": {"without_the_guest": {"stacking": "cubic", "neighbours_ang": "12 Pt at 2.787", "bader_charge_e": 0.0}, "neighbours_ang": "6 Pt at 2.753, 6 Pt at 2.763", "move_off_the_site_ang": 0.0, "bader_charge_e": 0.6, "moment_muB": 1.57, "segregation_on_the_coarser_mesh_eV": -0.008}}, {"height_ang": -9.12, "role": "the reference", "stands_at_eV": 0.0, "r2SCAN": {"without_the_guest": {"stacking": "cubic", "neighbours_ang": "12 Pt at 2.787", "bader_charge_e": 0.0}, "neighbours_ang": "6 Pt at 2.754, 6 Pt at 2.763", "move_off_the_site_ang": 0.0, "bader_charge_e": 0.6, "moment_muB": 1.58}}], "change_in_the_fault's_energy_for_each_percent_of_those_sites_mJ_per_m2": {"about": "It's an estimate for dilute guests spread at random, with no segregation. One part sums the energies on the 5 atomic planes of Pt nearest the fault, and is uncertain by about 1.2, from the reference alone. The other is from the fault's own stress, as each per cent changes the lattice by −0.022%, taken as alike along all axes.", "r2SCAN": -1.1, "its_parts": {"from_the_sites": -0.7, "from_the_lattice": -0.4}}, "relaxation_volume_at_the_reference_from_the_cell's_pressure_r2SCAN_ang3": -1.0, "clean_fault_r2SCAN": {"energy_mJ_per_m2": 163, "expansion_along_the_normal_ang": 0.04, "volume_for_each_site_ang3": 15.34}, "perfect_crystal_r2SCAN": {"space_group": "Fm-3m (225)", "unstrained_cell_to_which_the_indices_refer": {"a_ang": 3.942, "b_ang": 3.942, "c_ang": 3.942, "alpha": 90.0, "beta": 90.0, "gamma": 90.0}, "bulk_modulus_at_fixed_shape_and_sites_GPa": 271}, "structures_r2SCAN": {"about": "The atoms are those nearest the guest, in Å from it, with z along the fault's normal.", "cell_ang": [[8.361, -4.827, 0.0], [0.0, 9.655, 0.0], [0.0, 0.0, 36.49]], "at_a_height_of_0.0_ang": ["Ru 0.000 0.000 0.000", "Pt 1.379 2.396 0.000", "Pt 2.764 -0.003 0.000", "Pt -1.385 -2.392 0.000", "Pt 1.385 -2.392 0.000", "Pt -2.764 -0.003 0.000", "Pt -1.379 2.396 0.000", "Pt -1.379 0.796 -2.265", "Pt -1.379 0.796 2.265", "Pt 0.000 -1.593 -2.265", "Pt 0.000 -1.593 2.265", "Pt 1.379 0.796 -2.265", "Pt 1.379 0.796 2.265", "Pt -2.801 -1.617 -2.299", "Pt -2.801 -1.617 2.299", "Pt 2.801 -1.617 -2.299", "Pt 2.801 -1.617 2.299", "Pt 0.000 3.234 -2.299", "Pt 0.000 3.234 2.299", "Pt 4.176 2.411 0.000", "Pt 0.000 -4.822 0.000", "Pt -4.176 2.411 0.000", "Pt -1.395 -0.805 -4.552", "Pt -1.395 -0.805 4.552", "Pt 0.000 1.610 -4.552", "Pt 0.000 1.610 4.552", "Pt 1.395 -0.805 -4.552", "Pt 1.395 -0.805 4.552", "Pt 4.173 0.796 -2.298", "Pt 4.173 0.796 2.298"], "at_the_reference": ["Ru 0.000 0.000 0.000", "Pt 1.379 0.796 -2.247", "Pt -1.379 -0.796 2.247", "Pt 1.379 -0.796 2.247", "Pt 0.000 -1.592 -2.247", "Pt 0.000 1.592 2.247", "Pt -1.379 0.796 -2.247", "Pt 1.381 2.393 0.000", "Pt 2.763 0.000 0.000", "Pt -1.381 -2.393 0.000", "Pt 1.381 -2.393 0.000", "Pt -2.763 0.000 0.000", "Pt -1.381 2.393 0.000", "Pt 2.801 1.617 2.276", "Pt -2.801 -1.617 -2.276", "Pt 0.000 -3.234 2.276", "Pt 2.801 -1.617 -2.276", "Pt -2.801 1.617 2.276", "Pt 0.000 3.234 -2.276", "Pt 1.395 0.805 4.534", "Pt -1.395 -0.805 -4.534", "Pt 0.000 -1.611 4.534", "Pt 1.395 -0.805 -4.534", "Pt -1.395 0.805 4.534", "Pt 0.000 1.611 -4.534", "Pt -4.171 -0.796 2.271", "Pt 2.775 3.215 -2.271", "Pt -2.775 -3.215 2.271", "Pt 4.171 0.796 -2.271", "Pt -1.397 -4.010 -2.271"]}, "notes_on_the_results": {"doubts": ["In PBEsol the largest moments at the main sites are 0, 0, 0 and 0 μB, unlike r²SCAN's, so its energies are of another magnetic state.", "In RPBE the largest moments at the main sites are 0, 0, 0 and 0 μB, unlike r²SCAN's, so its energies are of another magnetic state."]}, "run_times": ["r²SCAN relaxation of the perfect crystal, in the DFT code (1 atoms): 16 s on 8 vCPUs (AMD EPYC).", "r²SCAN relaxation of a fault, with single points of it and of the perfect crystal, in the DFT code, in which at least one calculation stopped for want of memory (16 atoms): 1,510 s on 16 vCPUs (Intel Xeon).", "a search of a guest's sites and forms on the learned potential PET-MAD (192 atoms): 62 s on 16 vCPUs (Intel Xeon).", "r²SCAN runs of the wide cell without a guest, in the DFT code (192 atoms): 126 s on 16 vCPUs (Intel Xeon 6975P-C).", "r²SCAN runs of the wide cell without a guest, in the DFT code (192 atoms): 38 s on one H100.", "r²SCAN relaxation and single point of a guest at one site, in the DFT code, 2 runs (192 atoms): 300 to 396 s each on one H100.", "r²SCAN relaxation and single point of a guest at one site, in the DFT code, 3 runs (192 atoms): 10,017 to 13,435 s each on 32 vCPUs (AMD EPYC).", "PBEsol search for the perfect crystal's volume, in the DFT code (1 atoms): 5 s on 8 vCPUs (AMD EPYC).", "PBEsol single points on r²SCAN's structures, in the DFT code, 2 runs (192 atoms): 1,074 to 1,106 s each on 16 vCPUs (AMD EPYC).", "PBEsol single points on r²SCAN's structures, in the DFT code, 2 runs (192 atoms): 55 s each on one H100.", "RPBE search for the perfect crystal's volume, in the DFT code (1 atoms): 5 s on 8 vCPUs (AMD EPYC).", "RPBE single points on r²SCAN's structures, in the DFT code, 2 runs (192 atoms): 3,123 to 4,212 s each on 16 vCPUs (Intel Xeon).", "RPBE single points on r²SCAN's structures, in the DFT code, 2 runs (192 atoms): 60 to 69 s each on one H100."]}